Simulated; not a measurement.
{"property": "binding of a point defect to a dislocation", "host": "SiC", "host_structure": "4H", "dislocation": "basal 30° Shockley partial", "burgers_vector": "1/3⟨1-100⟩, 1.78 Å long", "line": "⟨11-20⟩", "glide_plane": "(0001)", "core": "Si core", "form": "glide set, with its core atoms paired along the line", "defect": "B in place of Si", "series": ["Substitutes for Si, and its vacancy, at the basal 30° Shockley partial (Si core) in 4H-SiC, by defect", "B in place of Si at the dislocations of 4H-SiC, by dislocation"], "definition": "The defect's energy in the perfect crystal less that at its best place found at the core, each over the same cell without it, so that a positive value means attraction. The defect is defined by the atoms added and removed, and may take any shape. The main value has the Fermi level at the middle of each method's own gap, and on each side the charge that HSE06 makes stable there, among those found. The cores' own bands keep their filling.", "cell": "A periodic cell of 896 atoms, 12.3 Å long along the line, has two straight dislocations of opposite sign, joined by a ribbon of single Shockley stacking fault. Each lies 17 Å from the nearest other, and the cell was strained to cancel its mean stress, except along the line. The two cores are chemically unlike. One dislocation takes the defect.", "method": "Plane-wave PAW DFT in our DFT code, at 0 K, with no vibrations or spin–orbit coupling. Every run has a cutoff of 330 eV (the middle of its fade, and below the program's default for many elements) and Gaussian smearing of 0.01 eV. r²SCAN relaxed the structures, at its own lattice. The values in HSE06 and a dielectric-dependent r²SCAN hybrid (15.1% exact exchange, which is 1/ε∞ in r²SCAN) are single points on those. Each supercell's energy follows our DFT code's search for lower electronic states, magnetic ones included. The reference is a perfect supercell of 896 atoms with the same length along the line. Forces are under 0.02 eV/Å, at the k-point (¼, ¼, ¼). Charged cells have Kumagai and Oba's correction, with r²SCAN's static permittivity (a mean of 10.0), and the two cells are aligned by the potential at the atoms farthest from the cores. A charge counts only where our own test finds its carriers bound to the defect, and not spread through the cell or along a core. A carrier that only a hybrid's own relaxation would trap is missed.", "search": "At the core the learned potential PET-MAD made 62 relaxations, from unlike sites and from random leaps. At each charge of the main search another learned potential relaxed 40 starts. DFT relaxed 15 structures: the lowest of those and some sites picked for their strain or bonding, and at other charges its own lowest and some with a bond opened. The perfect crystal was searched likewise, with 9 in DFT.", "known_errors": "This kind of calculation missed its small check against measurements. In Si, r²SCAN binds neutral O 44% and neutral B 90% more strongly than measured, and neutral Au 53% more weakly, though measurements average over sites. A weaker check of sites, mostly against images of nitride alloys, passed with 9 of 10: in eight cases in GaN, AlN and diamond (four from one experiment) r²SCAN puts the solute on the observed side of the core, as its size alone would, and in GaN it picks the dislocation that gathers more Al, but not the one that gathers more Mg. Binding energies in other hosts, and the charge levels, are unchecked. In 15 repeats, a cell with 1.8 times the atoms changed r²SCAN's binding by 0.025 eV (3%) on average, and by up to 0.08 eV (20%) for a charged dopant in GaAs. In 5, a longer line changed it by 0.016 eV (1%) on average. In 29 random cases, two searches from different seeds, one twice as wide and neither with exchanges of atoms, gave main values within 0.05 eV in 25. For a vacancy and an interstitial in SiC they differed by 0.6 and 0.7 eV (19 and 66%). In 6 cases the energy at some charge differed by over 0.1 eV, so the other charges and the levels are less sure. On 67 bindings in 14 semiconductors, r²SCAN in VASP differed by 0.024 eV (2%) on average, and at most by 0.18 eV (43%), for Cu in InP. That leaves out five in which VASP ended in another spin state, and those in which it gave no value. In 58 tests of r²SCAN, PBEsol and RPBE on small cells, these settings gave forces within 0.5% of those at 600 eV with the default cores.", "charge": {"at_the_core": 1, "in_the_perfect_crystal": -1}, "binding_energy_eV": {"r²SCAN": 1.05, "HSE06": 1.23, "dielectric-dependent r²SCAN hybrid": 1.19}, "agreement": "All find attraction. They span 0.18 eV, or 16% of their mean size.", "by_charge": {"+3": {"r²SCAN at the core": "leaves holes in a band", "r²SCAN in the perfect crystal": "not calculated"}, "+1": {"r²SCAN at the core": "3 C at 1.61–1.63 Å, 0.0 μB", "r²SCAN in the perfect crystal": "leaves holes in a band"}, "0": {"r²SCAN at the core": "3 C at 1.64–1.67 Å, 1.0 μB", "r²SCAN in the perfect crystal": "4 C at 1.75–1.78 Å, 0.9 μB", "binding_eV": {"r²SCAN": 2.12, "HSE06": 2.39}}, "−1": {"r²SCAN at the core": "3 C + 1 Si at 1.69–2.18 Å, 0.0 μB", "r²SCAN in the perfect crystal": "4 C at 1.76–1.78 Å, 0.0 μB", "binding_eV": {"r²SCAN": 0.72, "HSE06": 0.72}}}, "charge_levels": {"about": "Transitions between the charges that count, in eV above the perfect crystal's valence edge, so with no shallow, hydrogen-like ones. HSE06 has only the charges that r²SCAN makes stable in or near its gap, at the core or in the crystal. The core's are given only within the window in which the clean core stays neutral, as judged by the clean array's bands and by opening a bond to trap two carriers.", "r²SCAN": {"crystal's_gap": 2.61, "in_the_perfect_crystal": {"0/−1": 0.12}, "window": [0.44, 2.44], "at_the_core": {"+1/0": 1.42, "0/−1": 1.52}, "binding_eV_with_the_Fermi_level_at_the_window's_ends": [2.78, 0.72]}, "HSE06": {"crystal's_gap": 3.14, "in_the_perfect_crystal": {"0/−1": 0.15}, "window": [0.72, 2.96], "at_the_core": {"+1/−1": 1.82}, "binding_eV_with_the_Fermi_level_at_the_window's_ends": [2.93, 0.72]}}, "by_place": {"about": "r²SCAN's binding at each unlike place that it relaxed, with the charge −1 there and in the perfect crystal. The crystal has hexagonal and cubic sites, and the reference is the lower, so a place of the other sort includes their difference.", "columns": ["x from the core's middle (Å)", "y", "the clean site's volume (% over the crystal's)", "nearest atoms", "binding (eV)"], "rows": [[0.0, 0.5, 11.6, "3 C + 1 Si at 1.69–2.18 Å", 0.72], [0.0, 0.5, 11.1, "3 C + 1 Si at 1.69–2.19 Å", 0.72], [0.9, 2.9, -4.7, "4 C at 1.71–1.78 Å", 0.3], [-1.7, 2.8, -3.6, "4 C at 1.70–1.83 Å", 0.24], [11.6, 7.8, -0.7, "4 C at 1.76–1.77 Å", -0.08, "between the dislocations"]]}, "structures_in_r²SCAN": {"about": "Of the main states. Atoms are given in Å from the guest, with z along the line, and at the core y normal to (0001). The crystal's nearest neighbours are 1.89 Å apart. A Löwdin charge depends on its basis, and suits only a comparison of the two places.", "clean_core": {"period_ang": 6.16, "in_6.16_ang_of_line": {"rings_of_3_4_5_or_7_atoms": {"5": 3}, "atoms_without_their_four_usual_neighbours": {"Si bonded to 3 C and 1 Si": 2}}, "shortest_and_longest_bonds_ang": {"Si–C": [1.83, 1.99], "Si–Si": [2.36, 2.36]}, "least_and_greatest_bond_angle_deg": [91, 124]}, "at_the_core": {"ang_from_the_core's_middle": 0.5, "side": "the extra half-plane's (compressed)", "clean_site's_Voronoi_volume_percent_over_the_crystal's": 11.1, "clean_site's_neighbours": {"C": 3, "Si": 1}, "electron's_potential_energy_at_the_clean_site_over_the_far_atoms'_eV": 0.47, "nearest_atoms": "3 C at 1.61–1.63 Å", "ang_off_its_site": 0.38, "host_atoms_that_moved_over_0.3_bonds": 0, "Lowdin_charge_e": 0.19, "moment_added_to_the_cell_muB": 0.0, "charge_correction_eV": 0.07, "atoms": ["B 0.00 0.00 0.00", "C 0.00 1.61 -0.02", "C -1.39 -0.76 0.33", "C 1.40 -0.77 -0.35", "Si -2.44 -0.18 -1.22", "Si 2.44 -0.20 1.23", "Si 0.86 2.32 1.49", "Si -1.74 2.32 0.12", "Si 0.89 2.33 -1.54", "Si -1.33 -2.67 0.58", "Si -2.46 -0.20 1.80", "Si 2.49 -0.20 -1.81", "Si 1.39 -2.70 -0.60", "Si 0.03 -0.04 -3.11", "C -1.53 -0.84 -2.74", "C 1.55 -0.83 2.77", "C 2.60 1.67 1.37", "C -2.59 1.69 -1.40"]}, "in_the_perfect_crystal": {"nearest_atoms": "4 C at 1.76–1.78 Å", "ang_off_its_site": 0.0, "host_atoms_that_moved_over_0.3_bonds": 0, "Lowdin_charge_e": 0.1, "moment_added_to_the_cell_muB": 0.0, "charge_correction_eV": 0.07, "atoms": ["B 0.00 0.00 0.00", "C 1.66 -0.59 0.00", "C -0.83 -0.59 1.44", "C -0.83 -0.59 -1.44", "C 0.00 1.78 0.00", "Si 2.62 0.00 1.51", "Si 2.62 0.00 -1.51", "Si -2.62 0.00 1.51", "Si -2.62 0.00 -1.51", "Si 1.75 -2.47 0.00", "Si -0.88 -2.47 -1.52", "Si -0.88 -2.47 1.52", "Si 0.00 0.00 3.03", "Si 1.74 2.48 0.00", "Si -0.87 2.48 -1.51", "Si 0.00 0.00 -3.03", "Si -0.87 2.48 1.51"]}}, "run_times": ["r²SCAN relaxation of the host alone in the dipole's cell, with a search for lower electronic states, in our DFT code (896 atoms): 552 s on 32 vCPUs (AMD EPYC).", "a search of a defect's sites and shapes, with the learned potential PET-MAD, 2 runs (896 atoms): 188 to 302 s each on 16 vCPUs (Intel Xeon).", "r²SCAN relaxation of the defect in the dipole's cell, with a search for lower electronic states, in our DFT code, 13 runs (896 atoms): 628 to 1,917 s each on 32 vCPUs (AMD EPYC, Intel Xeon).", "relaxations with a learned potential, and not DFT, 7 runs (896 atoms): 9 to 15 s each on one shared H100.", "r²SCAN relaxation of the defect in the dipole's cell, with a search for lower electronic states, in our DFT code, 2 runs (896 atoms): 41 to 44 s each on one H100.", "r²SCAN relaxation of the host after the guest has left, in the dipole's cell, with a search for lower electronic states, in our DFT code (896 atoms): 41 s on one H100.", "HSE06 single point of the defect in the dipole's cell, with a search for lower electronic states, in our DFT code, 3 runs (896 atoms): 57 to 61 s each on one H200.", "HSE06 single point of the host alone in the dipole's cell, with a search for lower electronic states, in our DFT code (896 atoms): 57 s on one H200.", "r²SCAN relaxation of carriers that the clean core traps, in the dipole's cell, with a search for lower electronic states, in our DFT code, 2 runs (896 atoms): 548 to 551 s each on 32 vCPUs (AMD EPYC).", "HSE06 single point of carriers that the clean core traps, in the dipole's cell, with a search for lower electronic states, in our DFT code (896 atoms): 56 s on one H200.", "dielectric-dependent r²SCAN hybrid single point of the defect in the dipole's cell, with a search for lower electronic states, in our DFT code (896 atoms): 92 s on one H200.", "dielectric-dependent r²SCAN hybrid single point of the host alone in the dipole's cell, with a search for lower electronic states, in our DFT code (896 atoms): 78 s on one H200.", "r²SCAN relaxation of the host alone in the perfect supercell, with a search for lower electronic states, in our DFT code (896 atoms): 455 s on 32 vCPUs (AMD EPYC).", "r²SCAN relaxation of the defect in the perfect supercell, with a search for lower electronic states, in our DFT code, 9 runs (896 atoms): 890 to 1,501 s each on 32 vCPUs (AMD EPYC, Intel Xeon).", "HSE06 single point of the defect in the perfect supercell, with a search for lower electronic states, in our DFT code, 2 runs (896 atoms): 65 to 68 s each on one H200.", "HSE06 single point of the host alone in the perfect supercell, with a search for lower electronic states, in our DFT code (896 atoms): 61 s on one H200.", "dielectric-dependent r²SCAN hybrid single point of the defect in the perfect supercell, with a search for lower electronic states, in our DFT code (896 atoms): 78 s on one H200.", "dielectric-dependent r²SCAN hybrid single point of the host alone in the perfect supercell, with a search for lower electronic states, in our DFT code (896 atoms): 88 s on one H100."]}